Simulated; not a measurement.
{"film": "amorphous In–Ga–Zn oxide (In:Ga:Zn = 2:3:1)", "defect": "one added H", "method": "Plane-wave PAW DFT in VASP 6.6.1, with the potentials In_d, Ga_d_GW, Zn, O and H, at 450 eV, in a periodic amorphous cell of about 72 metal atoms, made self-consistent at the one k-point (¼, ¼, ¼). Each run begins with a rough one in PBEsol, which in a charged cell gives a BRMIX warning, as it starts from neutral atoms. Every run is a single point at a structure that r²SCAN relaxed in our DFT code, in a cell that a learned potential had quenched. A defect's structure is a minimum from a search about one site. It needn't be the lowest there, nor its charge the stable one. The cell has one defect for about 100 O, and a uniform background cancels any charge. Its O are matched to the perfect film's by the least movement, which also names any vacant site, and a distance from the defect is from the nearest of that site and its H. r²SCAN and LAK are meta-GGAs, and HSE06 is a screened hybrid. A quadrupole coupling, as NMR sees it, is C_Q = eQV_zz/h, where V_zz is the largest principal value in size of the electric field gradient at the nucleus, with the atoms at rest and no spin. η is that tensor's asymmetry, from 0 to 1, and near 1 the sign of C_Q means little. Q is 2.85783 for ²H, −25.58 for ¹⁷O, 772 for ¹¹⁵In, 107 for ⁷¹Ga and 122 for ⁶⁷Zn, in mb (Pyykkö, Mol. Phys. 116, 1328, 2018), the last good to 8%. The cores are frozen, so their polarisation is left out. The atoms described are any H, any hydroxyl's O, the nearest metal to any H on metal and, where electrons are trapped, the nearby metal or pair of metals whose spheres gain most s electrons in r²SCAN. Beside an H, those must also match the metals that hold the electrons in our DFT code. If that leaves no O or no metal, the most changed one is added, which is that within 4 Å whose 1s level the defect moves most, up or down. In, Ga and Zn count as bonded to O within 2.65, 2.35 and 2.5 Å, and to H within 2.45, 2.2 and 2.25, and H to O within 1.3.", "film's_making": "The film is modelled by 8 cubic, periodic and stoichiometric cells of 174 atoms, with no surface and no hydrogen of their own. A learned potential cooled each from a melt, at 10 K/ps from 1,900 to 700 K, at no pressure. r²SCAN relaxed the cells to zero pressure, though a cube keeps a shear stress of about 1 GPa, and aged them: it put a vacancy (neutral, and +2) or a proton at each O, or a hydride beside each metal atom, relaxed, undid that and relaxed again, and kept any form that was over 0.04 eV lower with no O–O or metal–metal bond. A wider search can still find lower ones. A sputtered or ALD film isn't made so, and its structure may differ.", "known_errors": "Against PySCF's r²SCAN with all electrons in 11 small molecules, the gradients at In, Ga and Zn were on average 10 to 12% too small with the usual potentials, and 2 to 4% with semicore ones, which free the next s and p shells. With either they were about 4% too small at O, and 3% too large at H. In four cells of amorphous InGaZnO₄, semicore potentials raised In's by 10%, Ga's by 9% and Zn's by 4%. No value here is corrected for that. In five defects' cells with the usual potentials, a cutoff of 600 eV or four k-points moved an element's in r²SCAN by under 1% on average. No larger cell was tried, and no second code has repeated a film.", "lab_check": "Against seven measured couplings of Zn, Ga and O in crystalline oxides and hydroxides, r²SCAN's median miss was 20%, which misses our bar of 15%, LAK's 20% and HSE06's 18%. r²SCAN's were 20 to 26% too small at three Ga, 43% at the one Zn, and up to 17% too large at three O. With semicore potentials, which we tried afterwards, its median miss was 18%. We found none at In or H, or in a film.", "series": "Quadrupole couplings: added H atoms in amorphous In–Ga–Zn oxide (In:Ga:Zn = 2:3:1)", "cell": {"name": "cell 5, site 122", "atoms_with_no_defect": "In24 Ga36 Zn12 O102", "side_Å": 12.95, "film's_density_g/cm³": 5.81}, "charge": "−1", "hydrogen_is": "a hydroxyl", "atoms_within_4_Å_of_the_defect_or_described_below,_by_their_numbers_in_this_cell,_xyz_in_Å": "H 174: 0.00 0.00 0.00; O 128: 0.76 0.62 0.28; O 88: -1.32 -0.68 0.20; In 4: -0.27 0.94 2.12; O 156: 1.48 -1.07 -1.52; Ga 36: 1.90 0.88 -1.35; Ga 26: -2.56 0.57 -0.35; Ga 25: 1.49 -2.19 0.08; Zn 70: -1.95 -2.11 -0.97; O 99: 0.91 2.51 -1.56; Ga 56: -0.11 -2.38 1.98; Zn 71: -0.04 -0.92 -2.98; O 100: -2.30 1.62 1.51; O 82: -2.21 2.08 -1.31; O 123: -0.67 -0.92 3.11; O 122: 2.00 0.70 2.58; Ga 37: -0.75 2.44 -2.34; Ga 28: 3.23 0.24 1.31; O 137: -0.72 -2.57 -2.34; O 129: -0.55 0.92 -3.43; O 135: 3.10 -1.61 0.89; O 95: -3.07 -0.61 -1.81; O 153: 3.44 1.14 -0.31; O 165: -0.01 3.16 1.89; In 22: 0.86 3.86 0.12", "about_this_form": ["A wider search in r²SCAN has since found a lower form at this site and charge.", "Its H is bonded as at charge +1, and metals nearby trap the two further electrons. Except in Ga-rich films with no In, such forms nearly always lie over their site's form at +1 in HSE06, even with the Fermi level at the conduction edge.", "The film doesn't go back once this defect is undone, so its changes include a lasting rearrangement."], "nuclei": [{"nucleus": "²H of atom 174", "is": "a hydroxyl's H", "neighbours_(and_how_many_O_each_metal_has)": "nearest O at 1.022 and 1.50 Å; its O has Ga at 2.00 Å (5 O), In at 2.14 Å (6 O)", "C_Q_MHz": {"r²SCAN": 0.144, "LAK": 0.138, "HSE06": 0.144}, "η": {"r²SCAN": 0.13, "LAK": 0.14, "HSE06": 0.12}}, {"nucleus": "¹⁷O of atom 128", "is": "a hydroxyl's O", "neighbours_(and_how_many_O_each_metal_has)": "Ga at 2.00 Å (5 O), In at 2.14 Å (6 O); H at 1.022 Å", "from_the_defect_Å": 1.02, "in_the_perfect_film": "Ga at 1.83 Å (5 O), Zn at 2.09 Å (5 O), In at 2.10 Å (6 O)", "moved_from_there_Å": 1.92, "in_the_perfect_film_in_r²SCAN": {"C_Q_MHz": 4.68, "η": 0.85}, "C_Q_MHz": {"r²SCAN": 5.24, "LAK": 5.17, "HSE06": 5.38}, "η": {"r²SCAN": 0.22, "LAK": 0.32, "HSE06": 0.19}}, {"nucleus": "⁷¹Ga of atom 25", "is": "a metal with a share of the trapped electrons", "neighbours": "O at 1.89, 1.91 and 1.96 Å; nearest metal Ga at 2.49 Å", "from_the_defect_Å": 2.65, "in_the_perfect_film": "O at 1.82, 1.84, 1.85 and 1.90 Å; nearest metal Zn at 2.82 Å", "moved_from_there_Å": 0.39, "s_electrons_gained_in_r²SCAN": 0.1, "in_the_perfect_film_in_r²SCAN": {"C_Q_MHz": 15.6, "η": 0.59}, "C_Q_MHz": {"r²SCAN": -22.9, "LAK": -24.5, "HSE06": -24.0}, "η": {"r²SCAN": 0.29, "LAK": 0.28, "HSE06": 0.29}}, {"nucleus": "⁷¹Ga of atom 56", "is": "a metal with a share of the trapped electrons", "neighbours": "O at 1.86, 1.93 and 1.94 Å; nearest metal Ga at 2.49 Å", "from_the_defect_Å": 3.1, "in_the_perfect_film": "O at 1.82, 1.82, 1.84 and 1.85 Å; nearest metal Ga at 3.15 Å", "moved_from_there_Å": 0.44, "s_electrons_gained_in_r²SCAN": 0.08, "in_the_perfect_film_in_r²SCAN": {"C_Q_MHz": 10.8, "η": 0.74}, "C_Q_MHz": {"r²SCAN": -24.0, "LAK": -25.5, "HSE06": -25.1}, "η": {"r²SCAN": 0.7, "LAK": 0.67, "HSE06": 0.69}}], "other_atoms_within_4_Å": {"columns": "the atom (and its neighbours), its distance from the defect in Å, C_Q in MHz in the perfect film in r²SCAN, the same here in r²SCAN, LAK and HSE06, and η here in r²SCAN", "rows": ["O 88 (GaZn, was Ga2Zn) 1.50 4.82 3.15 -2.95 3.33 0.97", "In 4 (6 O) 2.34 225 116 115 120 0.85", "O 156 (Ga2Zn2, was Ga2Zn) 2.37 6.07 3.29 -3.16 3.46 0.99", "Ga 36 (5 O, was 4 O) 2.49 -9.0 -8.3 -8.2 -8.5 0.60", "Ga 26 (5 O) 2.64 -14.1 -15.9 -16.2 -16.8 0.52", "Zn 70 (4 O, was 5 O) 3.03 -8.9 25.2 25.7 25.7 0.45", "O 99 (InGa2) 3.10 5.60 5.75 5.35 5.94 0.28", "Zn 71 (4 O) 3.12 13.5 -24.2 -24.5 -25.4 0.68", "O 100 (In2Ga2) 3.19 -2.70 2.80 2.71 2.92 0.53", "O 82 (InGa2) 3.31 5.27 5.79 5.44 5.99 0.40", "O 123 (In2GaZn) 3.32 3.51 3.65 3.46 3.79 0.44", "O 122 (InGa2) 3.34 5.82 4.89 4.53 5.15 0.54", "Ga 37 (4 O) 3.46 -14.6 -14.4 -14.3 -14.9 0.94", "Ga 28 (4 O) 3.50 22.1 -19.4 -19.6 -20.2 0.98", "O 137 (GaZn2, was GaZn3) 3.55 -2.01 4.43 4.13 4.55 0.42", "O 129 (Ga2Zn) 3.59 6.35 6.79 6.47 6.94 0.37", "O 135 (Ga3) 3.60 4.28 4.56 4.22 4.77 0.57", "O 95 (InGa2Zn) 3.61 -3.23 -2.57 -2.40 -2.64 0.84", "O 153 (In2Ga2, was InGa2) 3.63 3.78 2.72 2.52 2.90 0.25", "O 165 (In4) 3.68 -1.45 -1.85 -1.79 -1.91 0.66", "In 22 (5 O) 3.96 -258 -244 -242 -257 0.76"]}, "run_times": ["r²SCAN ground state, with core levels and field gradients, in VASP, 2 runs (174 to 175 atoms): 768 to 1,162 s each on 16 vCPUs (AMD EPYC, Intel Xeon).", "LAK ground state, with core levels and field gradients, in VASP (175 atoms): 737 s on 16 vCPUs (Intel Xeon).", "HSE06 ground state, with core levels and field gradients, in VASP (175 atoms): 3,872 s on 16 vCPUs (Intel Xeon)."]}